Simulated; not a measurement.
{"formula": "Fe5B6", "space_group": "Cmmm", "property": "magnetocrystalline anisotropy and orbital moments", "method": {"name": "r²SCAN with spin–orbit coupling, in the projected form, by second variation, summed by tetrahedra", "program": "dft", "known_error": "On 20 ferromagnetic metals in our tests, given their measured structures and orders, it had the measured easy direction for 16 and the anisotropy constant within a factor of two for 10, but another order can reverse its sign. r²SCAN has no unique form for spins that can tilt. On 60 random magnets with small cells, in the DFT code but with smearing, older PAW data and coarser k-meshes, the spin–orbit part in its multicollinear form, which we trust less, differed from the projected form's by a median of 21%, and had the other sign for 6. In the projected form, second variation came within 10% of self-consistent runs for 56 of the 58 of those that had both."}, "notes": ["The anisotropy field is 2K/M, the magnetic hardness is √(K/μ₀M²), and the bound on the energy product is for a coercivity as large as that field.", "The anisotropy is for 0 K, and includes the dipolar energy. We haven't tested the orbital moments against measurements.", "An element's sites are numbered as they come in the structure.", "The remaining notes are on the crystal's structure and ground state.", "r²SCAN puts the magnetic metals Cr, Fe and Co too low in energy beside many of their compounds, so one that has been made can seem unstable, most of all where that element is among its competing phases.", "r²SCAN can give a metal moments that are too large, or that the real one lacks, and can choose the wrong order."], "structure": {"cell": {"a": 2.931, "b": 20.336, "c": 2.904}, "sites": [["Fe", "2a", 0, 0, 0], ["Fe", "4i", 0, 0.3828, 0], ["Fe", "4j", 0, 0.1964, 0.5], ["B", "4i", 0, 0.275, 0], ["B", "4j", 0, 0.0898, 0.5], ["B", "4j", 0, 0.4579, 0.5]], "relaxed_in": "r²SCAN", "starting_structure": "a calculated one from the Alexandria database"}, "values": {"anisotropy_constant_MJ_per_m3": 0.4, "anisotropy_energy_meV_per_magnetic_atom": 0.043, "easy_axis": "a", "hard_axis": "c", "direction_is_clear_of_the_k_point_error": true, "anisotropy_field_T": 0.81, "magnetic_hardness_parameter": 0.58, "bound_on_the_energy_product_kJ_per_m3": 298, "spin_magnetisation_T": 1.22, "orbital_moments_μB": {"spins along a": {"Fe1": 0.007, "Fe2": 0.021, "Fe3": 0.024, "B1": -0.001, "B2": -0.001}, "spins along b": {"Fe1": 0.009, "Fe2": 0.02, "Fe3": 0.025, "B1": -0.003, "B2": -0.003}}}, "ground_state": {"method": "r²SCAN", "program": "dft", "energy_above_hull_meV_per_atom": 54, "magnetic_order": "ferromagnetic"}, "notes_on_the_results": {"notes": ["Spin–orbit coupling is added to the collinear state by second variation. In r²SCAN the spin moments within atomic spheres are Fe1 1.85, Fe2 1.90, Fe3 1.81, B1 −0.05 μB.", "The easiest direction is a. Spins along b cost 0.043 meV per magnetic atom more, and along c, the hardest, 0.118. The barrier between the first two is K = 0.396 MJ/m³, to within about 0.023 from the k-points and how they are summed.", "In meV per magnetic atom, the energy along b less that along a is made of +0.042 from spin–orbit coupling in second variation with smearing, −0.001 from removing the smearing and +0.001 from the dipolar fields between the atoms (without a sample's shape). Half the change in each element's spin–orbit energy is Fe +0.043, B +0.000. That splits what two elements cause together equally between them, and would add up to the first part if second order were exact.", "Orbital moments are means over a site's atoms, projected on orthogonalised (Löwdin) atomic orbitals, in second variation, and positive where parallel to the atom's spin.", "The dipolar part is summed over the spin density of the run without spin–orbit coupling. It leaves out each atom's field on itself, taking an atom to be all the points that lie nearest to it.", "In its projected form, r²SCAN sees the spin density only along the direction that is being tested, so a tilt of the spins away from that direction has no exchange field.", "The finest k-mesh has 4,680 points. The directions' energies are summed on it by tetrahedra, which have no smearing but converge more slowly with the k-mesh. The density, the spin and orbital moments and the elements' shares have a Gaussian smearing of 0.1 eV. The PAW data and the cutoff, of 561 eV, are the defaults of the DFT code."]}, "run_times": {"this_property": ["r²SCAN single point (11 atoms, 585 k-points, spin-polarised): 83 s on 4 vCPUs (Intel Xeon).", "NumPy and SciPy, dipolar sum over the spin density: 53 s on 4 vCPUs (Intel Xeon).", "r²SCAN single point with force-theorem magnetic anisotropy, continued from the converged state (11 atoms, 585 k-points, 4,680-point k-mesh for the non-self-consistent bands, spin-polarised): 14 min on 4 vCPUs (Intel Xeon).", "Together these used 66 vCPU-minutes."]}}